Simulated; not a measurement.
{"formula": "Li3DySb2", "space_group": "P-3m1", "property": "point defect", "of": {"defect": "Sb vacancy"}, "method": {"name": "HSE06 supercell at one k-point, with the atoms held where r²SCAN left them after a search in PBEsol, and corrected for its size", "program": "VASP 6.6.1, with our DFT code for the band gap and the permittivities, and pydefect 0.10.1 for the correction", "known_error": "Seven anion vacancies' levels were 0.5 eV from measured ones on average; those tests had no host whose gap r²SCAN closes."}, "notes": ["A shallow level's depth isn't the hybrid's own, since the model takes its mass and permittivity from the study in r²SCAN.", "The remaining notes are on the crystal's structure and ground state.", "Dy is calculated as trivalent, with its 4f electrons held in the core, so their moment and levels are left out. Its PAW file is pslibrary's, regenerated with an added f projector that was set by agreement with VASP.", "The ground state's values with spin–orbit coupling are our DFT code's without it, plus the changes that VASP finds in r²SCAN, since our DFT code can't add it with our PAW files that hold 4f electrons in the core."], "caution": "Some of these results are doubtful; see the notes after them.", "values": {"host_band_gap_eV": 0.12, "stable_charges": [1, 0], "further_charges_may_be_stable": true, "transition_levels": [{"charges": "+1/0", "above_valence_band_eV": 0.12, "below_conduction_band_eV": 0.0, "kind": "shallow donor"}]}, "structure": {"cell": {"a": 4.527, "c": 7.172}, "sites": [["Li", "1a", 0, 0, 0], ["Li", "2d", "1/3", "2/3", 0.1475], ["Dy", "1b", 0, 0, 0.5], ["Sb", "2d", "1/3", "2/3", 0.7479]], "relaxed_in": "r²SCAN", "starting_structure": "a calculated one from the Materials Project"}, "ground_state": {"method": "r²SCAN", "program": "our DFT code", "energy_above_hull_meV_per_atom": 0, "magnetic_order_without_4f_moments": "none"}, "notes_on_the_results": {"notes": ["Charges from +3 to +1 were calculated, in a supercell of 54 atoms whose images lie 10.6 Å apart. There, at one mean-value k-point, away from Γ, VASP relaxed six defect structures with PBEsol, and then, with r²SCAN, the best at each charge that the defect held. A relaxation stops, often at its first step in the second functional, once it is predicted to gain under 4 meV more in the first or 8 meV in the second, and that gain is counted. One that runs out of steps may have up to 50 meV left. The size correction (after Kumagai and Oba) uses a static permittivity of 24 to 28 by axis, from our DFT code's perturbation theory with r²SCAN. That functional gives this crystal next to no gap, so the permittivity is a rough one, from a coarse k-mesh that avoids the points of high symmetry.", "VASP then ran HSE06 on one of the defect's structures and on the perfect cell, with the atoms held. Those are the states that were stable in r²SCAN or might become so, and the hybrid hasn't tested any other charge. The valence-band top is the perfect cell's highest level, moved by r²SCAN's step from its k-point to the true top, and the gap of 0.1 eV is HSE06's by our DFT code. Spin–orbit coupling is left out, and may narrow that gap by up to a few tenths of an eV. The 4f electrons of Dy are held in the core, so any band edge, level or trapping that they would bring is left out.", "As the Fermi level rises through the gap, the defect's charge goes from +1 to 0. (+1/0) is shallow: no supercell had that charge, and a hydrogen-like model with a calculated band mass of 0.32 free-electron masses binds it by under 0.01 eV. No negative state was found to be stable in the gap.", "Counting from the valence-band top, the study from r²SCAN's energies, in the same gap, has (+1/0) shallow, under 0.01 eV from the conduction-band bottom by a hydrogen-like model.", "At a charge of +1, its 7 nearest Li (at first 2.72 to 3.18 Å away) move by up to 0.2 Å outwards and 0.3 Å inwards, and its 3 nearest Dy (at first 3.16 Å away) move about 0.15 Å outwards.", "No run was made at a charge of 0, so a deeper state there isn't ruled out. No run was made at a negative charge, since the search stops where PBEsol shows no level of the defect's own for more electrons, so such a state isn't ruled out.", "With so narrow a gap in r²SCAN the bands are far from parabolic, so the band mass is rough, and so is a shallow level's depth.", "In r²SCAN the crystal's bands meet or nearly do, so its step to the valence-band top is rough.", "The remaining notes are on the crystal's structure and ground state.", "The ground state's bands, in r²SCAN, touch or overlap only slightly, and that functional can close a real gap."]}, "run_times": {"this_property": ["Our DFT code, r²SCAN single point, 2 runs (6 atoms): 6 s (100 k-points) and 8 s (384 k-points) on 4 vCPUs (AMD EPYC).", "Our DFT code, HSE06 single point with band energies (6 atoms, 144 k-points, bands at 1 k-point): 38 s on 16 vCPUs (AMD EPYC).", "Our DFT code, r²SCAN single point with band energies (6 atoms, 196 k-points, bands at 4 k-points): 7 s on 4 vCPUs (AMD EPYC).", "Our DFT code, r²SCAN DFPT permittivity and Born charges with their ground state (6 atoms, 75 k-points): 1.8 min on 4 vCPUs (AMD EPYC).", "Our DFT code, r²SCAN DFPT Γ-point phonons with their ground state (6 atoms, 75 k-points): 4.2 min on 4 vCPUs (AMD EPYC).", "pydefect, finite-size charge corrections, 10 runs: 2 to 3 s each on 4 vCPUs (AMD EPYC), summing to 21 s.", "Its runs, timed or not, include those on the perfect crystal, and the semilocal search for the defect's structures."]}}